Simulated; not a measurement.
{"formula": "Fr3EuF6", "space_group": "R-3m", "property": "Bader charges", "method": {"name": "r²SCAN, with Bader's analysis of the density", "program": "our DFT code", "known_error": "In our tests on over 100 crystals, our DFT code's and VASP's mean charges of an element differed by 0.01 e in the median, and by about 0.3 e at most, in perchlorates, where our DFT code's match a calculation with all the electrons."}, "notes": ["A Bader charge is not an oxidation state: in a salt it's usually smaller, and in an alloy it also counts how the atoms share the space.", "Our own script averages the atoms' charges, and gives any maximum of the density on a bond between two like atoms of a non-metal or metalloid to those atoms.", "The values leave out spin–orbit coupling.", "The remaining notes are on the crystal's structure and ground state.", "Nearly all the compounds of Fr from which the hull is built are copies of like elements' compounds, so a missing competing phase is likelier than usual.", "r²SCAN puts Eu's filled 4f levels too high, which narrows the gap of a compound of divalent Eu or closes it, and its volume can be 5% too small. It also binds trivalent Eu too weakly, by about 0.6 eV for each Eu atom beyond its usual error, in our test against measurement.", "Beside the open 4f shell of trivalent Ce, Eu or Yb, the gap in r²SCAN usually opens at the 4f levels, and was 4 to 8 times too narrow in our tests on five oxides.", "With spin–orbit coupling a gap in r²SCAN is usually too narrow, so it needn't be nearer the real one than the gap without.", "r²SCAN can choose the wrong magnetic order, or give one to a crystal that really has none."], "caution": "The crystal's structure or ground state is in some doubt; see the notes after the results.", "values": {"mean_charges_e": {"Fr": 0.93, "Eu": 2.25, "F": -0.84}, "mean_basin_volumes_Å3": {"Fr": 41.3, "Eu": 15.2, "F": 18.1}}, "structure": {"cell": {"a": 6.838, "c": 20.18}, "sites": [["Fr", "3a", 0, 0, 0], ["Fr", "6c", 0, 0, 0.2207], ["Eu", "3b", 0, 0, 0.5], ["F", "18h", 0.1588, 0.8412, 0.5594]], "relaxed_in": "r²SCAN", "starting_structure": "a guess, made by putting other elements into another crystal's structure, with its cell estimated from like compounds, by learned potentials and a fit to DFT's volumes"}, "ground_state": {"method": "r²SCAN", "program": "our DFT code", "energy_above_hull_meV_per_atom": 0, "magnetic_order": "ferromagnetic", "kind_of_order_is_decided_in_this_method": false}, "notes_on_the_results": {"notes": ["The basins leave out 9% of the cell, where the density is under 0.001 electrons per bohr³.", "The remaining notes are on the crystal's structure and ground state.", "The crystal's relaxation began in space group Fm-3m with 10 atoms in the primitive cell, and didn't keep that symmetry.", "Its Eu has a moment of about 6 μB, which marks it as trivalent, or nearly so. The real trivalent ion has no moment in its ground state, since its orbital moment, which is left out here, cancels its spin. r²SCAN also puts its one empty majority-spin 4f level at or just above the Fermi level, which closes any real gap or makes it far too narrow.", "The magnetic order is undecided, since the lowest states are too close to rank with confidence."]}, "run_times": {"this_property": ["Our DFT code, r²SCAN single point with Bader charges (10 atoms, 200 k-points, spin-polarised): 98 s on 4 vCPUs (Intel Xeon)."]}}